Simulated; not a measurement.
{"formula": "HgGaCl4", "space_group": "P-1", "property": "spin–orbit splittings at the band edges", "method": {"name": "r²SCAN with spin–orbit coupling", "program": "dft", "known_error": "In our tests on 11 semiconductors with no atom heavier than tellurium, r²SCAN's split-off energies were typically 5% under the measured ones (in Carrier and Wei, arXiv:cond-mat/0403409), while its gaps are usually too narrow, and its spin splittings have had only one test against measurement (Sakano et al., arXiv:1205.3005)."}, "notes": ["The bands, and so the gap, were made self-consistent with spin–orbit coupling, with no atom moved.", "The crystal has an inversion, which with time reversal keeps every level twofold, so no band's spins are split.", "Coordinates of k are in the reciprocal axes of the conventional cell.", "The remaining notes are on the crystal's structure and ground state.", "In a crystal of molecules, the gap in r²SCAN+rVV10 was typically 35 to 45% narrower than by G₀W₀ in our tests."], "values": {"r²SCAN_gap_without_the_coupling_eV": 3.18, "r²SCAN_gap_with_the_coupling_eV": 3.17, "valence_top_at": "near k = (0.4, 0.25, −0.17)", "conduction_bottom_at": "zone-boundary point k = (0, 0, 0.5)", "valence_spin_splitting_meV": 0, "valence_spin_splitting_coefficient_α_eV_Å": 0, "conduction_spin_splitting_meV": 0, "conduction_spin_splitting_coefficient_α_eV_Å": 0}, "structure": {"cell": {"a": 6.346, "b": 6.369, "c": 9.275, "alpha": 83.33, "beta": 74.24, "gamma": 61.78}, "sites": [["Hg", "2i", 0.0647, 0.4887, 0.1208], ["Ga", "2i", 0.3845, 0.8518, 0.7513], ["Cl", "2i", 0.1081, 0.8305, 0.6689], ["Cl", "2i", 0.2497, 0.4693, 0.3335], ["Cl", "2i", 0.3275, 0.8337, 0.9942], ["Cl", "2i", 0.4188, 0.1719, 0.6748]], "relaxed_in": "r²SCAN+rVV10", "starting_structure": "a calculated one from the Materials Project"}, "ground_state": {"method": "r²SCAN+rVV10", "program": "dft", "energy_above_hull_meV_per_atom": 0, "magnetic_order": "none"}, "notes_on_the_results": {"notes": ["Without the coupling, neither edge is a threefold level that lies clear of the other bands, so no split-off energy is given."]}, "run_times": {"this_property": ["r²SCAN single point (12 atoms, 32 k-points): 15 s on 4 vCPUs (AMD EPYC).", "r²SCAN single point (12 atoms, 144 k-points): 14 s on 16 vCPUs (AMD EPYC).", "r²SCAN single point with band energies, 2 runs (12 atoms, 32 k-points): 7 s (bands at 40 k-points) and 12 s (bands at 146 k-points) on 16 vCPUs (AMD EPYC).", "r²SCAN single point with band energies (12 atoms, 32 k-points, bands at 30 k-points): 21 s on 4 vCPUs (AMD EPYC).", "r²SCAN+SOC single point with band energies (12 atoms, 32 k-points, with a search for the band edges over many further k-points): 16 s on 16 vCPUs (AMD EPYC).", "Together these used 15 vCPU-minutes."]}}